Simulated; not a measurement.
{"formula": "SrTaO2N", "space_group": "Cc", "property": "electronic permittivity and Born charges", "method": {"name": "HSE06 perturbation theory, with the ions held, on the structure from r²SCAN", "program": "dft", "known_error": "In our tests of HSE06 on 19 crystals without moments, the electronic permittivity was typically 2% from the measured one, and at worst 35% too low."}, "notes": ["The indices and the reflectance, at normal incidence, hold well below the gap and above the vibrations, and the polarisability is by Clausius and Mossotti's relation. A single permittivity is a mean over directions, and the single index and the reflectance follow from the mean electronic permittivity. The principal indices are listed lowest first, and the birefringence is their spread.", "Tensors have x along a and y in the plane of a and b, and a Born tensor is that of the atom at its site's listed position, with a row for each direction of the field. An element's sites are numbered in the structure's order.", "The structure's stability wasn't tested in HSE06.", "The values leave out spin–orbit coupling.", "The remaining notes are on the crystal's structure and ground state.", "The gap in r²SCAN is typically 20 to 30% too narrow, by our tests."], "values": {"electronic_permittivity": 5.61, "refractive_index": 2.37, "principal_refractive_indices": [2.201, 2.375, 2.52], "birefringence": 0.319, "reflectance_below_the_gap": 0.165, "electronic_polarisability_Å3_per_formula_unit": 9.52, "electronic_permittivity_tensor": [[5.35, 0, -0.71], [0, 5.64, 0], [-0.71, 0, 5.85]], "born_charges_e": [{"site": "Sr", "mean": 2.5, "tensor": [[2.5, 0.04, 0.08], [0.11, 2.5, -0.02], [0.11, 0.08, 2.49]]}, {"site": "Ta", "mean": 7.5, "tensor": [[7.26, -0.07, -0.7], [0.48, 7.65, 0.15], [-0.77, -0.55, 7.58]]}, {"site": "O1", "mean": -3.02, "tensor": [[-2.34, 0.85, 0.56], [1.1, -4.1, -1.29], [0.53, -0.91, -2.61]]}, {"site": "O2", "mean": -3.09, "tensor": [[-4.21, 0.33, -1.63], [0.9, -2.04, 0.61], [-1.52, 0.21, -3.03]]}, {"site": "N", "mean": -3.89, "tensor": [[-3.2, 1.71, 1.68], [1.18, -4.02, -1.8], [1.65, -2.49, -4.44]]}]}, "structure": {"cell": {"a": 9.792, "b": 5.763, "c": 5.744, "beta": 125.68}, "sites": [["Sr", "4a", 0, 0.2493, 0], ["Ta", "4a", 0.2479, 0.2666, 0.7511], ["O", "4a", 0.2151, 0.0046, 0.4352], ["O", "4a", 0.4929, 0.1993, 0.971], ["N", "4a", 0.267, 0.4959, 0.0048]], "relaxed_in": "r²SCAN", "starting_structure": "a calculated one from the Open Quantum Materials Database"}, "ground_state": {"method": "r²SCAN", "program": "dft", "energy_above_hull_meV_per_atom": 0, "magnetic_order": "none"}, "notes_on_the_results": {"notes": ["The remaining notes are on the crystal's structure and ground state.", "The crystal's relaxation began in space group P1 with 10 atoms in the primitive cell, and ended within 0.03 Å of the higher symmetry of space group Cc."]}, "run_times": {"this_property": ["HSE06 single point (10 atoms, 3×3×3 k-mesh): 11 s on 16 vCPUs (Intel Xeon).", "HSE06 DFPT permittivity and Born charges with their ground state (10 atoms, 3×3×3 k-mesh, 6×6×6 k-mesh for the field's response in a reduced basis, 8×8×8 k-mesh for the sum of the electric susceptibility, 3×3×3 k-mesh for the exact exchange in that response): 13 min on 16 vCPUs (AMD EPYC).", "Together these used 3.6 vCPU-hours."]}}